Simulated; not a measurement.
{"formula": "RbTiO(AsO4)", "space_group": "Pna2_1", "property": "relaxed structure and ground state", "method": {"name": "BLYP", "program": "dft", "in_general": "The crystal is relaxed with density functional theory in a plane-wave PAW code, using BLYP, a GGA functional, with spin. DFT starts from a learned potential's guess (PET-MAD or PET-OMat) where that lies near the starting structure, and from the starting structure too where the guess goes far. A few collinear magnetic orders are tried wherever a moment survives, and the relaxation keeps the starting symmetry unless such an order lowers it. All this is at 0 K, for perfectly ordered crystals, without zero-point energy, spin–orbit coupling, a Hubbard U or long-range dispersion forces."}, "structure": {"cell": {"a": 13.606, "b": 6.843, "c": 11.012}, "sites": [["Rb", "4a", 0.1088, 0.1958, 0], ["Rb", "4a", 0.1179, 0.7831, 0.2501], ["Ti", "4a", 0.1289, 0.5045, 0.5756], ["Ti", "4a", 0.2484, 0.7681, 0.8257], ["As", "4a", -0.0002, 0.3324, 0.3179], ["As", "4a", 0.1794, 0.006, 0.5656], ["O", "4a", 0.0134, 0.5351, 0.6849], ["O", "4a", 0.0142, 0.4933, 0.4334], ["O", "4a", 0.1015, 0.8168, 0.8411], ["O", "4a", 0.1036, 0.1918, 0.2935], ["O", "4a", 0.1084, 0.2063, 0.5981], ["O", "4a", 0.1104, 0.8043, 0.529], ["O", "4a", 0.2182, 0.5601, 0.6851], ["O", "4a", 0.2178, 0.4462, 0.4375], ["O", "4a", 0.244, 0.5449, 0.9417], ["O", "4a", 0.2437, 0.461, 0.1867]], "relaxed_in": "BLYP", "starting_structure": "a measured one from the Crystallography Open Database", "before_relaxation": {"space_group": "Pna2_1", "cell": {"a": 13.26, "b": 6.677, "c": 10.766}, "sites": [["Rb", "4a", 0.1092, 0.1936, 0], ["Rb", "4a", 0.1171, 0.7824, 0.2474], ["Ti", "4a", 0.126, 0.5053, 0.5757], ["Ti", "4a", 0.2487, 0.7699, 0.8263], ["As", "4a", 0.0003, 0.3284, 0.3188], ["As", "4a", 0.1797, 0.005, 0.5642], ["O", "4a", 0.0106, 0.539, 0.686], ["O", "4a", 0.0122, 0.489, 0.4349], ["O", "4a", 0.1, 0.8235, 0.8382], ["O", "4a", 0.1052, 0.1877, 0.2965], ["O", "4a", 0.107, 0.2036, 0.5959], ["O", "4a", 0.1102, 0.8031, 0.5286], ["O", "4a", 0.2176, 0.5566, 0.6853], ["O", "4a", 0.2187, 0.4524, 0.4357], ["O", "4a", 0.2412, 0.5448, 0.9424], ["O", "4a", 0.2429, 0.459, 0.1844]]}}, "values": {"volume_Å3_per_atom": 16.02, "density_g_per_cm3": 3.73, "formation_energy_eV_per_atom": -2.181, "band_gap_eV": 3.1, "least_direct_gap_eV": 3.1, "magnetic_order": "none"}, "measured": ["Measured at 295 K: a = 13.260 Å, b = 6.677 Å and c = 10.766 Å (Nordborg et al., Acta Crystallographica C, 2000; COD 2010745). The relaxed volume is 7.6% larger. In the measured cell, the relaxed fractional coordinates put every atom within 0.06 Å of its measured place."], "notes_on_the_results": {"notes": ["Relaxed RbTiO(AsO₄): space group Pna2_1, 64 atoms in the primitive cell, 16.02 Å³ per atom, 3.73 g/cm³", "Neighbours: Rb1 and Rb2 have 9 O at 2.80 to 3.51 Å [more O from 3.91 Å]. Ti1 has 6 O (1 at 1.75 and 5 at 1.98 to 2.21 Å) [TiO₆ octahedron, uneven bonds, angles 77 to 103°]. Ti2 has 6 O at 1.79 to 2.14 Å [TiO₆ octahedron, uneven bonds, angles 84 to 95°]. As1 and As2 have 4 O at 1.69 to 1.74 Å [AsO₄ tetrahedron, angles 104 to 113°]. O1, O6 and O9 have 1 As at 1.72 to 1.74 Å, 1 Ti at 1.99 to 2.13 Å (As–O–Ti 127 to 131°) and 2 Rb at 2.91 to 3.34 Å. O2, O4 and O10 have 1 As at 1.69 to 1.73 Å, 1 Ti at 2.02 to 2.21 Å (As–O–Ti 128 to 132°) and 2 Rb (1 at 2.80 to 2.88 and 1 at 3.16 to 3.30 Å). O3 and O5 have 1 As at 1.71 to 1.73 Å, 1 Ti at 2.03 to 2.07 Å (As–O–Ti 132 to 133°) and 1 Rb at 3.13 to 3.51 Å. O7 has 2 Ti at 1.75 and 2.14 Å (141° apart) and 2 Rb at 3.01 and 3.25 Å. O8 has 2 Ti at 1.79 and 1.98 Å (145° apart) and 2 Rb at 2.99 and 3.38 Å. The shortest Rb–As distance is 3.56 Å, Ti–Ti 3.60 Å, Rb–Ti 3.87 Å and Rb–Rb 3.95 Å.", "Formation energy: −2.181 eV per atom, from bcc Rb (space group Im-3m), hcp Ti (space group P6_3/mmc), grey As (space group R-3m) and O₂ molecules.", "Magnetism: no moments survive from a start with parallel spins.", "Band gap (BLYP): 3.10 eV, direct, at Γ."]}, "run_times": {"this_calculation": ["The learned potential PET-MAD, first guess at the structure, which DFT may not use (64 atoms): 22 s on 4 vCPUs (AMD EPYC).", "BLYP single point, 2 runs (64 atoms): 42 s (12 k-points, spin-polarised) and 48 s (54 k-points) on 16 vCPUs (Intel Xeon).", "BLYP relaxation (64 atoms, 12 k-points, 10 steps): 94 s on 16 vCPUs (Intel Xeon).", "BLYP single point with band energies, 2 runs (64 atoms, 8 k-points): 35 s (bands at 17 k-points) and 42 s (bands at 27 k-points) on 16 vCPUs (Intel Xeon).", "Together these used 71 vCPU-minutes."]}}